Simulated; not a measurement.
{"formula": "Zr8N5", "space_group": "P-4m2", "property": "surface energy and work function", "of": {"face": "(1 0 0)", "terminations": ["Zr4N3, with Zr4N2 at 2.28 Å beneath it as cut", "Zr4N2, with Zr4N3 at 2.28 Å beneath it as cut"]}, "method": {"name": "r²SCAN on a slab", "program": "dft", "known_error": "In our r²SCAN tests, work functions were 0.2 eV too low on average and up to 0.7 (37 faces of 16 crystals), and five elements' mean surface energies within 21% of measurement; compounds' are untested."}, "notes": ["The surface stress is rough: in our test on one face of a metal, it went from 0.8 to 1.9 N/m with the mesh and the thickness.", "The cut breaks 37.5 Zr–Zr (3.13 to 3.42 Å) and 11.7 Zr–N (2.28 to 2.29 Å) bonds per nm², for the two new faces together.", "The slab's two sides differ, so its energy and stress are their means, and any pair of numbers is in the order of the terminations.", "The slab is bare and stoichiometric. A learned potential (PET-OMat) chose its cut and starting positions, from which r²SCAN relaxed it, with its middle held. A reconstruction may have been missed, and no other thickness was tried."], "values": {"mean_surface_energy_J_per_m2": 1.66, "work_function_eV": [2.83, 3.2], "mean_tensile_surface_stress_averaged_over_directions_N_per_m": 3.7, "outer_atoms_move_out_from_slab_middle_A": [{"Zr": -0.08, "N": 0.1}, {"Zr": {"least": -0.15, "greatest": -0.01}, "N": 0.1}]}, "structure": {"cell": {"a": 4.564, "c": 9.342}, "sites": [["Zr", "2e", 0, 0, 0.2421], ["Zr", "2f", 0.5, 0.5, 0.2561], ["Zr", "2g", 0, 0.5, 0.0135], ["Zr", "2g", 0, 0.5, 0.4858], ["N", "1a", 0, 0, 0], ["N", "1b", 0.5, 0.5, 0], ["N", "1c", 0.5, 0.5, 0.5], ["N", "2g", 0, 0.5, 0.2469]], "relaxed_in": "r²SCAN", "starting_structure": "a calculated one, made by putting other elements into a structure from the Materials Project or the Crystallography Open Database and relaxing it with the learned potential PET-OMat", "slab": {"atoms": 39, "thickness_A": 13.7, "surface_cell": {"a": 4.56, "b": 9.34, "gamma": 90.0}}}, "ground_state": {"method": "r²SCAN", "program": "dft", "energy_above_hull_meV_per_atom": 31, "magnetic_order": "none"}, "run_times": {"this_property": ["The learned potential PET-OMat, first guess at the structure, which DFT may not use (13 atoms): 10 s on 4 vCPUs (AMD EPYC).", "The learned potential PET-OMat, screening and relaxations of candidate slabs, 3 runs (at most 112 atoms): from 59 s (1 face) to 3.6 min (12 faces) on 16 vCPUs, summing to 5.9 min.", "r²SCAN relaxation in a fixed cell, 2 runs (cell with vacuum): 5 s (26 atoms, 64 k-points, 6 steps) and 5 s (39 atoms, 32 k-points, 5 steps) on one H100 GPU.", "r²SCAN relaxation in a fixed cell (26 atoms, 64 k-points, cell with vacuum, 5 steps): 88 s on 4 vCPUs (AMD EPYC 9R45).", "r²SCAN relaxation in a fixed cell, 2 runs (39 atoms, 32 k-points, cell with vacuum): 54 s (6 steps) and 96 s (7 steps) on 16 vCPUs (AMD EPYC).", "r²SCAN single point (39 atoms, 72 k-points, cell with vacuum): 5 s on one H100 GPU.", "r²SCAN single point, 6 runs: from 9 s (13 atoms, 1,008 k-points) to 82 s (39 atoms, 72 k-points, cell with vacuum) on 16 vCPUs, summing to 4.9 min.", "r²SCAN single point (26 atoms, 144 k-points, cell with vacuum): 3.6 min on 4 vCPUs (Intel Xeon Platinum 8488C).", "Together these used 3.9 vCPU-hours and 14 s of an H100.", "These runs were for 5 cuts of its faces together."]}}